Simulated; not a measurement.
{"material": "amorphous Dy₀.₆Al₀.₄O₁.₅ on 4H-SiC", "family": "amorphous insulators on GaN and silicon carbide", "design": {"channel": "4H-SiC", "host": "Dy", "guest": "Al", "share": 0.4, "nitrogen": 0}, "what": "one cell of amorphous Dy₀.₆Al₀.₄O₁.₅", "formula": "Al17Dy25O63", "method": "Quenched from the melt with the learned potential PET-MAD, which also gave the vibrations, and relaxed with its cell in r²SCAN (our DFT code). The gap with vibrations is from one snapshot, so its difference from the gap at rest is noisy. A gap is at Γ. It passes over one filled level for every 20 anions, and up to as many empty ones that are spread over fewer than ten atoms. The optical permittivity is from r²SCAN in VASP.", "check_against_measurements": {"summary": "Barriers for holes were compared with 18 photoemission values from three groups, mostly of simple oxides on GaN. A change of insulator within one group's values was 0.63 eV off, against 1.03 eV for predicting no change, but among the metal oxides alone it was hardly better than predicting no change. Barriers for electrons failed the same check (1.6 eV off, no better than no change), and oxynitrides, the interface's own dipole and the other properties are unchecked.", "properties": {"barrier for holes": {"bar": "missed, with an error in a change of 0.63 eV, where 0.5 was allowed and predicting no change gives 1.03", "least_change_taken_as_resolved": "0.65 eV"}}, "failed": {"barrier for electrons": "an error in a change of 1.63 eV, against a bar of 0.50 and 1.60 for predicting no change"}}, "known_limit": "Against 12 measured cases on GaN and SiC, ten of this method's conduction edges were within about 0.8 eV, as often high as low. MgO's was about 3 eV too low, and that of an oxide of Al and Ti 1.5 eV too high. So a change in the barrier for electrons between insulators was no better than predicting none. Where our DFT code holds a lanthanide's 4f shell in the core, it uses pslibrary's PAW files with an added f projector. That projector was set by agreement with VASP, so a repeat in VASP isn't wholly independent.", "caveats": ["The learned potential treated Dy as Y. DFT has Dy with its 4f shell in the core, so the edges leave out any 4f levels.", "By our own rule, a cell is partly crystallised if its cations' strongest Bragg peak is over half a perfect crystal's. Glassy ones have 0.15 to 0.4 of it, and some lie between.", "The hybrid's gaps of these glasses can miss those of real films by about 2 eV either way. Silica's is 9.9 eV against a measured 8.9 (Afanas'ev and Stesmans, 2000), and MgO's barriers on GaN are 2.3 eV for holes and 0.1 for electrons, against a measured 1.2 and 2.8 (Supardan and colleagues, 2019)."], "quench_ps": 14.1, "partly_crystallised": false, "density_g_cm3": 6.466, "optical_permittivity_zz": 3.401, "gap_ev": {"r2scan": 4.247, "hse06": 5.282, "dielectric_dependent_pbe0": 6.432, "dielectric_dependent_pbe0_with_vibrations": 6.204}, "cations": {"Al": {"anions_around": 4.235, "median_bond_angstrom": 1.791}, "Dy": {"anions_around": 6.6, "median_bond_angstrom": 2.295}}, "largest_force_left_ev_angstrom": 0.027, "structure_from_learned_potential": {"lattice_angstrom": [[11.302, 0.0, 0.0], [0.0, 11.302, 0.0], [0.0, 0.0, 11.302]], "sites_fractional": [["O", 0.7541, 0.7665, 0.1979], ["O", 0.8624, 0.5584, 0.0282], ["O", 0.0938, 0.3729, 0.1789], ["O", 0.7569, 0.4507, 0.2412], ["O", 0.7277, 0.8201, 0.9259], ["O", 0.8129, 0.3178, 0.493], ["Dy", 0.8269, 0.992, 0.8789], ["Dy", 0.3585, 0.2355, 0.7594], ["Dy", 0.6362, 0.6083, 0.2769], ["O", 0.5238, 0.3915, 0.0591], ["Dy", 0.5883, 0.7468, 0.8026], ["O", 0.462, 0.1744, 0.9271], ["O", 0.9125, 0.9458, 0.0481], ["Dy", 0.3307, 0.9053, 0.6591], ["Dy", 0.3204, 0.8213, 0.9733], ["O", 0.5802, 0.6399, 0.0849], ["Al", 0.5558, 0.0516, 0.9079], ["Dy", 0.0364, 0.0228, 0.1733], ["O", 0.9925, 0.7268, 0.8665], ["O", 0.3041, 0.8003, 0.5068], ["Al", 0.6844, 0.4856, 0.7154], ["Al", 0.5634, 0.0188, 0.644], ["Dy", 0.3259, 0.0578, 0.1722], ["O", 0.7906, 0.2972, 0.0182], ["O", 0.175, 0.5653, 0.741], ["O", 0.3721, 0.5011, 0.4916], ["Al", 0.1211, 0.0552, 0.9291], ["O", 0.5794, 0.8644, 0.347], ["O", 0.0204, 0.1539, 0.4851], ["O", 0.1955, 0.1639, 0.8459], ["Al", 0.7437, 0.8427, 0.3378], ["O", 0.6481, 0.0873, 0.5314], ["O", 0.0128, 0.6885, 0.1789], ["O", 0.0431, 0.1501, 0.0242], ["Dy", 0.751, 0.1596, 0.1475], ["O", 0.6377, 0.0749, 0.7733], ["Al", 0.1572, 0.7238, 0.2157], ["O", 0.5231, 0.8722, 0.6608], ["O", 0.4222, 0.8886, 0.1449], ["Al", 0.8748, 0.3051, 0.8899], ["O", 0.0044, 0.3895, 0.8932], ["O", 0.2612, 0.6953, 0.1059], ["O", 0.7568, 0.7887, 0.6553], ["Dy", 0.9891, 0.5453, 0.7832], ["Dy", 0.5642, 0.0677, 0.3493], ["Al", 0.8713, 0.8741, 0.5947], ["Al", 0.5155, 0.4754, 0.5501], ["O", 0.2826, 0.4504, 0.9469], ["O", 0.2018, 0.9747, 0.0353], ["O", 0.7369, 0.9965, 0.2752], ["Dy", 0.1239, 0.8171, 0.4676], ["O", 0.6023, 0.4588, 0.419], ["Al", 0.0694, 0.8284, 0.7801], ["Dy", 0.7345, 0.223, 0.6711], ["O", 0.809, 0.5463, 0.6157], ["O", 0.0095, 0.8056, 0.6334], ["O", 0.0309, 0.9779, 0.8235], ["O", 0.4199, 0.0875, 0.6452], ["O", 0.6868, 0.2203, 0.3232], ["O", 0.7817, 0.3818, 0.7872], ["O", 0.3089, 0.2524, 0.111], ["O", 0.9168, 0.1523, 0.2575], ["Dy", 0.395, 0.821, 0.3349], ["Al", 0.3093, 0.5363, 0.8185], ["O", 0.3745, 0.0308, 0.3635], ["O", 0.4465, 0.64, 0.2948], ["O", 0.3646, 0.4256, 0.7179], ["O", 0.169, 0.9887, 0.5747], ["Dy", 0.0196, 0.2878, 0.351], ["O", 0.8671, 0.0256, 0.6332], ["Al", 0.7181, 0.6692, 0.5652], ["Dy", 0.8873, 0.7489, 0.0349], ["O", 0.2158, 0.2418, 0.6255], ["Dy", 0.1486, 0.3155, 0.9921], ["O", 0.8706, 0.8894, 0.4359], ["O", 0.1754, 0.153, 0.2676], ["O", 0.5958, 0.3703, 0.6456], ["Dy", 0.2348, 0.1341, 0.4612], ["Dy", 0.6905, 0.4788, 0.0062], ["O", 0.6587, 0.5703, 0.8406], ["O", 0.2039, 0.6511, 0.3495], ["Al", 0.2372, 0.3235, 0.2403], ["O", 0.2065, 0.3306, 0.3996], ["Dy", 0.3992, 0.5499, 0.0789], ["O", 0.1559, 0.8743, 0.2769], ["O", 0.512, 0.1447, 0.1686], ["O", 0.2221, 0.8419, 0.8031], ["O", 0.957, 0.4729, 0.3883], ["O", 0.3244, 0.452, 0.2346], ["Dy", 0.9465, 0.5104, 0.1936], ["Al", 0.7121, 0.3639, 0.368], ["Dy", 0.2103, 0.431, 0.5868], ["Al", 0.8991, 0.4488, 0.5292], ["O", 0.3986, 0.6561, 0.875], ["Al", 0.3304, 0.5533, 0.3511], ["Dy", 0.8363, 0.0878, 0.4312], ["O", 0.6757, 0.0423, 0.0072], ["O", 0.7326, 0.6999, 0.4182], ["O", 0.8841, 0.1773, 0.8023], ["Dy", 0.6138, 0.8562, 0.0919], ["Al", 0.4614, 0.2537, 0.0659], ["O", 0.0152, 0.423, 0.6244], ["Dy", 0.049, 0.1256, 0.6775], ["O", 0.4925, 0.9072, 0.9114], ["O", 0.5882, 0.5999, 0.6224]]}, "structure_after_r2scan": {"lattice_angstrom": [[11.351, 0.027, 0.057], [0.027, 11.107, -0.088], [0.057, -0.088, 11.264]], "sites_fractional": [["O", 0.7581, 0.7585, 0.1976], ["O", 0.8662, 0.5554, 0.0234], ["O", 0.0901, 0.375, 0.177], ["O", 0.7533, 0.452, 0.2464], ["O", 0.7269, 0.8165, 0.9279], ["O", 0.8144, 0.318, 0.492], ["Dy", 0.825, 0.9888, 0.8775], ["Dy", 0.3624, 0.2474, 0.7651], ["Dy", 0.6301, 0.6084, 0.2828], ["O", 0.528, 0.3885, 0.0706], ["Dy", 0.5858, 0.7467, 0.8055], ["O", 0.4653, 0.1756, 0.9269], ["O", 0.9069, 0.952, 0.0494], ["Dy", 0.3303, 0.9102, 0.6587], ["Dy", 0.3188, 0.8184, 0.9712], ["O", 0.5803, 0.6412, 0.0869], ["Al", 0.5575, 0.0498, 0.909], ["Dy", 0.0357, 0.0247, 0.1712], ["O", 0.9925, 0.7284, 0.8648], ["O", 0.3018, 0.8016, 0.5066], ["Al", 0.6857, 0.4852, 0.7193], ["Al", 0.5652, 0.0171, 0.6458], ["Dy", 0.3226, 0.0534, 0.1748], ["O", 0.7931, 0.2974, 0.0219], ["O", 0.1788, 0.5566, 0.7489], ["O", 0.3689, 0.5068, 0.4845], ["Al", 0.1238, 0.0535, 0.9267], ["O", 0.5776, 0.8567, 0.3299], ["O", 0.0236, 0.1573, 0.4856], ["O", 0.1999, 0.1617, 0.8438], ["Al", 0.747, 0.8402, 0.3357], ["O", 0.6494, 0.0832, 0.5314], ["O", 0.0116, 0.6937, 0.1773], ["O", 0.0479, 0.1516, 0.0242], ["Dy", 0.7507, 0.1584, 0.1491], ["O", 0.6431, 0.0688, 0.7749], ["Al", 0.1563, 0.7246, 0.211], ["O", 0.5211, 0.8688, 0.6572], ["O", 0.416, 0.8812, 0.1425], ["Al", 0.8784, 0.3056, 0.894], ["O", 0.0105, 0.3851, 0.8924], ["O", 0.2548, 0.6868, 0.097], ["O", 0.7576, 0.7952, 0.6583], ["Dy", 0.9892, 0.542, 0.7868], ["Dy", 0.5632, 0.0652, 0.3504], ["Al", 0.873, 0.8754, 0.5927], ["Al", 0.5021, 0.4752, 0.5668], ["O", 0.3077, 0.4216, 0.9228], ["O", 0.1998, 0.9716, 0.034], ["O", 0.7383, 0.9946, 0.2786], ["Dy", 0.1239, 0.8225, 0.4646], ["O", 0.5968, 0.4609, 0.4305], ["Al", 0.0703, 0.828, 0.7769], ["Dy", 0.7381, 0.2201, 0.6746], ["O", 0.8047, 0.5499, 0.6192], ["O", 0.0106, 0.8051, 0.6302], ["O", 0.0304, 0.9787, 0.8221], ["O", 0.4251, 0.0919, 0.655], ["O", 0.6825, 0.2199, 0.326], ["O", 0.7899, 0.3861, 0.7905], ["O", 0.308, 0.2468, 0.1106], ["O", 0.9154, 0.1555, 0.2583], ["Dy", 0.3909, 0.8191, 0.3323], ["Al", 0.3197, 0.5327, 0.8114], ["O", 0.3724, 0.0309, 0.3661], ["O", 0.44, 0.636, 0.2835], ["O", 0.385, 0.4403, 0.6944], ["O", 0.1688, 0.993, 0.5757], ["Dy", 0.0157, 0.2937, 0.3536], ["O", 0.8702, 0.0308, 0.6294], ["Al", 0.7125, 0.6728, 0.5699], ["Dy", 0.8859, 0.7501, 0.0336], ["O", 0.2208, 0.2506, 0.6282], ["Dy", 0.1538, 0.3142, 0.9899], ["O", 0.874, 0.8878, 0.4333], ["O", 0.1724, 0.1564, 0.2683], ["O", 0.6017, 0.3657, 0.652], ["Dy", 0.2313, 0.1399, 0.4614], ["Dy", 0.692, 0.4781, 0.0094], ["O", 0.6511, 0.5666, 0.8469], ["O", 0.2016, 0.6538, 0.3454], ["Al", 0.2312, 0.3208, 0.2382], ["O", 0.2025, 0.3378, 0.3984], ["Dy", 0.4044, 0.5482, 0.0757], ["O", 0.1613, 0.8789, 0.2728], ["O", 0.5092, 0.1377, 0.1701], ["O", 0.2222, 0.8402, 0.7999], ["O", 0.9527, 0.4824, 0.39], ["O", 0.3182, 0.4496, 0.2256], ["Dy", 0.9425, 0.5142, 0.1949], ["Al", 0.7066, 0.3657, 0.3742], ["Dy", 0.2098, 0.4375, 0.5817], ["Al", 0.8961, 0.4541, 0.5306], ["O", 0.4006, 0.6521, 0.8783], ["Al", 0.3254, 0.5508, 0.3446], ["Dy", 0.8359, 0.09, 0.4309], ["O", 0.6752, 0.0408, 0.0086], ["O", 0.7267, 0.7033, 0.4229], ["O", 0.884, 0.1754, 0.8057], ["Dy", 0.6109, 0.8516, 0.0971], ["Al", 0.4609, 0.2505, 0.0692], ["O", 0.0146, 0.4277, 0.6209], ["Dy", 0.0499, 0.1305, 0.6792], ["O", 0.4921, 0.9048, 0.9125], ["O", 0.5851, 0.6035, 0.6316]]}, "run_times": ["r²SCAN and HSE06 on the channel's crystal in our DFT code (8 atoms): 8 s on 16 vCPUs (Intel Xeon).", "melt, quench and vibrations of the glass with PET-MAD, 6 runs (105 atoms): 849 to 992 s each on 4 vCPUs (Intel Xeon).", "r²SCAN relaxation of the glass in our DFT code, 6 runs (105 atoms): 105 to 225 s each on 16 vCPUs (AMD EPYC).", "levels of the glass in our DFT code, once with HSE06 and twice with dielectric-dependent PBE0, 6 runs (105 atoms): 198 to 584 s each on 16 vCPUs (AMD EPYC, Intel Xeon).", "melt and quench of the insulator on the channel with PET-MAD, 10 runs (280 atoms): 1,098 to 1,620 s each on 16 vCPUs (AMD EPYC).", "r²SCAN relaxation of the stack in our DFT code, 10 runs (376 atoms): 215 to 518 s each on 16 vCPUs (Intel Xeon)."]}